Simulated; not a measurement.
{"formula": "Na3Cr(CO3)(PO4)", "space_group": "P2_1/m", "property": "refractive index and optical absorption", "method": {"name": "r²SCAN+U by independent particles, moved to HSE06's gap, without excitons, local fields, phonons or spin–orbit coupling", "program": "dft", "known_error": "We have no test on magnets, and in our tests on 54 other crystals with direct gaps over 1.2 eV, it missed the refractive index measured below the gap by 3% on average."}, "notes": ["In a magnet one shift for all transitions is crude, and those within an ion's own shell, which colour many such crystals, are missing.", "The onsets share the error of HSE06's gap. In our tests on 44 magnetic insulators of 3d metals, HSE06 missed the measured gap, mostly an edge of absorption, by 0.7 eV on average, and was usually too wide.", "The remaining notes are on the crystal's structure and ground state.", "In our tests on oxides, the gap in r²SCAN with a U missed measured ones by 0.5 eV on average, and was about as often too wide as too narrow.", "r²SCAN+U can choose the wrong magnetic order, or give one to a crystal that really has none."], "caution": "The crystal's structure or ground state is in some doubt; see the notes after the results.", "structure": {"cell": {"a": 5.183, "b": 6.545, "c": 9.072, "beta": 91.12}, "sites": [["Na", "2e", 0.2164, 0.25, 0.09], ["Na", "4f", 0.248, 0.499, 0.7399], ["Cr", "2e", 0.7687, 0.25, 0.6443], ["C", "2e", 0.7168, 0.25, 0.9465], ["P", "2e", 0.316, 0.25, 0.4179], ["O", "2e", 0.1939, 0.25, 0.5691], ["O", "2e", 0.4881, 0.25, 0.8913], ["O", "2e", 0.6151, 0.25, 0.4359], ["O", "2e", 0.7572, 0.25, 0.0866], ["O", "2e", 0.9147, 0.25, 0.8601], ["O", "4f", 0.2361, 0.0621, 0.3236]], "relaxed_in": "r²SCAN+U (U = 1 eV on Cr)", "starting_structure": "a calculated one from the Materials Project"}, "values": {"refractive_index_at_long_wavelengths": 1.59, "electronic_permittivity": 2.52, "refractive_index_at_589_nm": 1.6, "refractive_index_at_589_nm_by_polarisation": {"along b": 1.56, "at 23° from a": 1.62, "at 24° from c": 1.63}, "birefringence_at_long_wavelengths": 0.071, "birefringence_at_589_nm": 0.075, "abbe_number": 58, "onset_of_direct_absorption_at_1_per_μm_eV": 4.9, "onset_above_band_gap_eV": 1.07, "onset_of_direct_absorption_at_10_per_μm_eV": 6.72, "direct_absorption_at_589_nm_per_μm": 0, "efficiency_of_an_ideal_solar_cell_0.5_μm_thick_by_direct_absorption_percent": 0.0}, "ground_state": {"method": "r²SCAN+U", "program": "dft", "energy_above_hull_meV_per_atom": 56, "magnetic_order": "antiferromagnetic"}, "notes_on_the_results": {"notes": ["Every transition is moved up by 1.37 eV, which makes the least direct gap 3.84 eV, as in HSE06. That is also its band gap, to within 0.02 eV.", "The transition across r²SCAN+U's least direct gap is forbidden or nearly so: its Kane energy 2|p|²/m is under 0.01 eV. No transition at that point up to 3.0 eV higher has a mean Kane energy of 1 eV.", "Direct absorption that is under 1 per μm, but can still matter in a thick piece, begins at the least direct gap of 3.84 eV.", "Some polarisation reaches 1 per μm at 4.48 eV, and each has done so by 5.92 eV. But they don't all reach it at once until 6.37 eV.", "Up to 11 eV, the mean ε₂, smoothed by 0.1 eV, has peaks of 0.74 at 6.9 eV and 3.4 at 9.3 eV.", "The remaining notes are on the crystal's structure and ground state.", "Learned potentials relaxed some other structures of this formula and put them higher, and DFT didn't calculate them, so one may still be lower."]}, "run_times": {"this_property": ["HSE06 single point with band energies (52 atoms, 18 k-points, bands at 7 k-points, spin-polarised): 2.1 min on 32 vCPUs (Intel Xeon).", "r²SCAN+U single point with independent-particle optics (52 atoms, 60 k-points, 30-point k-mesh for the optics, 343 bands, k·p interpolation between the k-points, spin-polarised): 6.9 min on 16 vCPUs (Intel Xeon).", "r²SCAN+U single point with independent-particle optics (52 atoms, 60 k-points, 1 k-point for the optics, 90 empty bands, spin-polarised): 4.8 min on 16 vCPUs (Intel Xeon).", "Together these used 4.2 vCPU-hours."]}}